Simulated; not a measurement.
{"formula": "Si3N4", "space_group": "P31c", "property": "point defect", "of": {"defect": "Y on Si's site", "site": ["Si", "6c", 0.082, 0.5125, 0]}, "method": {"name": "DD-RSH-CAM supercell at one k-point, with the atoms relaxed from where r²SCAN left them after a search in PBEsol, and corrected for its size, with r²SCAN's changes of energy in a larger supercell of 168 atoms", "program": "VASP 6.6.1, with our DFT code for the band gap and the permittivities, and pydefect 0.10.1 for the correction", "known_error": "This sort of defect wasn't checked systematically, but donors' levels deeper than 0.1 eV were 0.4 eV from measured ones on average, and anion vacancies' 0.2 eV; those tests had no larger supercell and no relaxation in the hybrid. This method failed a later check on impurities of many sorts, though it would have passed without the cases in Ge. It missed 6 of 24 measured levels, and we allowed at most a fifth. With each missed one put at a band edge, it was off by 19% of the gap on average, and a guess of mid-gap by 28%. That leaves out 82 more, which it hadn't settled or hadn't been run for. Of the 17 in hosts other than Ge it missed 3, and was off by 14%, against that guess's 25%."}, "notes": ["The remaining notes are on the crystal's structure and ground state.", "The gap in r²SCAN is typically 20 to 30% too narrow, by our tests."], "caution": "Some of these results are doubtful; see the notes after them.", "structure": {"cell": {"a": 7.752, "c": 5.62}, "sites": [["Si", "6c", 0.082, 0.5125, 0], ["Si", "6c", 0.0863, 0.8329, 0.2921], ["N", "2a", 0, 0, 0.2927], ["N", "2b", "1/3", "2/3", 0.9444], ["N", "6c", 0.0034, 0.6852, 0.0386], ["N", "6c", 0.0455, 0.3902, 0.2727]], "relaxed_in": "r²SCAN", "starting_structure": "a calculated one from the Materials Project"}, "values": {"host_band_gap_eV": 7.29, "stable_charges": [3, 2, 1, 0, -1], "transition_levels": [{"charges": "+3/+2", "above_valence_band_eV": 0.46, "below_conduction_band_eV": 6.84}, {"charges": "+2/+1", "above_valence_band_eV": 0.87, "below_conduction_band_eV": 6.42}, {"charges": "+1/0", "above_valence_band_eV": 1.17, "below_conduction_band_eV": 6.13}, {"charges": "0/-1", "above_valence_band_eV": 2.13, "below_conduction_band_eV": 5.16}], "capture_of_a_carrier": {"charge_before": 0, "captures": "electron", "zero_phonon_line_eV": 5.16, "relaxation_energy_eV": 2.02, "mean_phonon_energy_meV": null, "huang_rhys_factor": null, "classical_barrier_to_nonradiative_capture_eV": null, "emission_peak_if_radiative_eV": 3.15, "emission_width_at_300_K_eV": 0.92}}, "ground_state": {"method": "r²SCAN", "program": "our DFT code", "energy_above_hull_meV_per_atom": 0, "magnetic_order": "none"}, "notes_on_the_results": {"notes": ["Charges from +3 to −1 were calculated, in a supercell of 84 atoms whose images lie 9.6 Å apart. There, at one mean-value k-point, away from Γ, VASP relaxed 55 defect structures with PBEsol, and then, with r²SCAN, the best at each charge that the defect held. A relaxation stops, often at its first step in the second functional, once it is predicted to gain under 4 meV more in the first or 8 meV in the second, and that gain is counted. One that runs out of steps may have up to 50 meV left. The size correction (after Kumagai and Oba) uses a static permittivity of 7.6 to 7.8 by axis. Each of two sites of Si had its own search through the charges. The numbers here are for the site Si1, on which the defect costs least in r²SCAN, to within 0.05 eV, at a charge of 0.", "VASP then relaxed the perfect cell and six of the defect's structures in DD-RSH-CAM, on the same lattice. The perfect cell's atoms moved by up to 0.02 Å, which gained 0.03 eV, and the defect's structures were given the same moves beforehand. The valence-band top is the perfect cell's highest level, moved by r²SCAN's step from its k-point to the true top. The gap of 7.29 eV is DD-RSH-CAM's by our DFT code on r²SCAN's structure, plus the 0.02 eV by which relaxing widened it at the cell's k-point. DD-RSH-CAM's share of exact exchange falls from 100% at short range to 25% at long range, which is the inverse of the crystal's electronic permittivity, and is half way between at 0.3 Å.", "With r²SCAN, VASP also relaxed the states that are stable or nearly so in a larger supercell, of 168 atoms whose images lie 13.4 Å apart, and corrected them likewise. That changed their energies by +0.13 eV at +3, +0.10 eV at +2, 0.00 eV at +1, +0.02 eV at 0 and −0.06 eV at −1. DD-RSH-CAM wasn't run in that cell, and its energies at those charges are given the same changes.", "As the Fermi level rises through the gap, the defect's charge goes from +3 to +2, then +1, then 0, then −1. (+3/+2) lies 0.46 eV above the valence-band top and 6.84 eV below the conduction-band bottom. (+2/+1) lies 0.87 eV above the valence-band top and 6.42 eV below the conduction-band bottom. (+1/0) lies 1.17 eV above the valence-band top and 6.13 eV below the conduction-band bottom. (0/−1) lies 2.13 eV above the valence-band top and 5.16 eV below the conduction-band bottom.", "Counting from the valence-band top, the study from r²SCAN's energies, in HSE06's gap of 6.1 eV, has (+3/+2) at 0.02 eV; (+2/0) at 0.29 eV; (0/−1) at 1.77 eV. That puts (+3/+2) 6.12 eV, (+2/0) 5.85 eV and (0/−1) 4.36 eV below HSE06's conduction-band bottom.", "At a charge of −1, it has 4 N at 2.08 to 2.14 Å, where Si had 4 N at 1.74 Å. At a charge of 0, with one unpaired electron and 79% of the atoms' spin on one N, it has 5 N at 2.18 to 2.57 Å, where Si had 4 N at 1.74 Å (of which 1 N is now 3.93 Å away), and lies 1.9 Å off the site. At a charge of +1, with two unpaired electrons and 76% of the atoms' spin on one N, it has 5 N at 2.19 to 2.57 Å, where Si had 4 N at 1.74 Å (of which 1 N is now 3.90 Å away), and lies 2.0 Å off the site. At a charge of +2, with one unpaired electron and 80% of the atoms' spin on one N, it has 5 N at 2.17 to 2.50 Å, where Si had 4 N at 1.74 Å (of which 1 N is now 3.10 Å away), and lies 2.0 Å off the site, and one N atom has moved 1.1 Å off its site, and two N have formed a bond of 1.43 Å. At a charge of +3, it has 5 N at 2.17 to 2.60 Å, where Si had 4 N at 1.74 Å (of which 1 N is now 3.29 Å away), and lies 2.1 Å off the site, and one N atom has moved 1.3 Å off its site, and two N have formed a bond of 1.28 Å.", "The defect's own relaxation in DD-RSH-CAM gained 0.08 eV at +3, 0.06 eV at +2, 0.55 eV at +1, 0.05 eV at 0 and 0.02 eV at −1.", "At a charge of 0 the defect can capture an electron from the conduction-band bottom, which frees 5.16 eV. The atoms then rearrange, by 17.9 amu^½ Å in mass-weighted distance, and give 2.02 eV to phonons, so the emission peaks at 3.15 eV. Of that relaxation, 0.31 eV is the correction for the cell's size, mostly for the ions' polarisation beyond it. The motion and its forces are only those within the cell. An atom moves by 1.5 Å or more, so that distance is too long if a like site lies nearer. By the forces that set off that motion, the phonons' mean energy is 64 meV, and so the Huang–Rhys factor is 31. That makes the band 0.85 eV wide at half its height in the cold, and 0.92 eV at 300 K. The two states' parabolas cross 1.2 eV up, which is the classical barrier to capture without light. Any error in DD-RSH-CAM's gap passes into these energies. One pair of parabolas doesn't describe so long a move, so the phonons' energy, the Huang–Rhys factor and the barrier can't be trusted. This hybrid's light wasn't checked against measurement.", "The levels on the other site are only for information, and are from r²SCAN's energies in the first supercell, counted from HSE06's valence-band top. On Si2 it costs 0.38 eV more in mid-gap, and has (0/−1) at 1.16 eV, though that isn't settled. On Si2 the levels aren't settled, since at a charge of +1 a run didn't finish or didn't settle. So a lower state on another site may have been missed.", "Each charge's spin was chosen at a k-point that splits degenerate levels, and in PBEsol unless another came close there, so a higher one may be the true one. At a charge of +1, +2 and +3 it has moved so far that it is really an interstitial beside a vacancy. This Y has no valence electron left to give once the defect's charge is −1, so at +3 the further holes are on the host's atoms. Only the nearest neighbours are listed, so longer bonds may be left out. An element's sites are numbered in the order in which the structure lists them.", "In the study in r²SCAN, the last hole at a charge of +3 and +1 is bound hardly more deeply, if at all, than one that traps itself in the perfect crystal, which gains perhaps 0.29 eV with its self-interaction avoided. So it may belong or pass to the host, and those charges may not be stable.", "Another form of this crystal is 3 meV per atom lower, so this one may be unstable to a distortion that this supercell can't hold.", "The functionals r²SCAN, HSE06 and DD-RSH-CAM agree that this defect can turn positive (a donor level) or negative (an acceptor level), but not on its charges: in r²SCAN it is stable at a charge of +3, +2, 0 and −1; in HSE06 at +2, +1, 0 and −1; in DD-RSH-CAM at +3, +2, +1, 0 and −1. A level counts here however deep it is, and needn't dope the crystal. Of the levels that can be compared, (+1/0) differs most: HSE06 and DD-RSH-CAM put it 6% and 16% of the way up their gaps, and differ by 10% of the gap. These results aren't independent: each hybrid starts from r²SCAN's structures and spins and tries no other charge, and r²SCAN takes HSE06's band edges.", "Across a series of dopants on Si's site in this crystal, r²SCAN, HSE06 and DD-RSH-CAM mostly agree on the trend of the levels that all three give as values. Among 11 dopants, 38 pairs of those levels have the same charges and lie at least 5% of the gap apart in some functional, and all three put 37 of these pairs in the same order. That leaves out any level that one of them doesn't settle, on which they may agree less. On whether a dopant can turn positive, negative, both or neither anywhere in the gap, they agree for 6 of the 7 whose stable charges all three give."]}, "run_times": {"this_property": ["Our DFT code, r²SCAN DFPT permittivity and Born charges with their ground state (28 atoms, 36 k-points, further k-points of its own for the field's response): 18 s on 16 vCPUs (AMD EPYC).", "Our DFT code, RPA@r²SCAN dielectric matrix at one q-point with its ground state (28 atoms, 2 k-points, 1,220 empty bands, 150 eV screening cutoff): 26 s on 16 vCPUs (AMD EPYC).", "Our DFT code, DD-RSH-CAM single point (28 atoms, 24 k-points): 44 s on 16 vCPUs (AMD EPYC).", "Our DFT code, DD-RSH-CAM's screened stand-in single point with band energies (28 atoms, 24 k-points, bands at 1 k-point): 56 s on 16 vCPUs (AMD EPYC).", "Our DFT code, r²SCAN single point (28 atoms, 36 k-points): 8 s on 4 vCPUs (AMD EPYC).", "Our DFT code, HSE06 single point with band energies (28 atoms, 24 k-points, bands at 1 k-point): 51 s on 16 vCPUs (AMD EPYC).", "Our DFT code, r²SCAN single point with band energies (28 atoms, 80 k-points, bands at 4 k-points): 10 s on 4 vCPUs (AMD EPYC).", "Our DFT code, r²SCAN DFPT Γ-point phonons, permittivity and Born charges with their ground state (28 atoms, 36 k-points, further k-points of its own for the field's response): 52 s on 16 vCPUs (AMD EPYC).", "pydefect, finite-size charge corrections, 79 runs: 2 to 6 s each on 4 vCPUs (AMD EPYC), summing to 3.7 min.", "Its runs, timed or not, include those on the perfect crystal, and the semilocal search for the defect's structures."]}}